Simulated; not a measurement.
{"formula": "Am3Si4", "space_group": "Immm", "property": "electric field gradients and quadrupole couplings", "method": {"name": "r²SCAN", "program": "dft", "known_error": "In our tests on 74 crystals, none a known magnet or with a U, 83 quadrupole couplings lay typically 10% from the measured ones, but small ones can be far off, and in four salts with nearly degenerate d orbitals Fe's Mössbauer splittings were mostly 1.6 to 3 times too large."}, "notes": ["The gradients are for atoms at rest. Vzz is the tensor's principal value of largest size. A site's number counts its element's sites in the structure's order.", "Spin–orbit coupling is left out, which can move the gradients at and beside Am. In our tests it moved some heavy elements' by next to nothing, and Bi's in Bi₂Se₃ by over half.", "The gradients are those of the magnetic state, whose order, uneven filling of the orbitals or slight distortion can give a site a gradient or an asymmetry that the structure's symmetry forbids. Where it makes a site's atoms differ, the largest is given.", "The remaining notes are on the crystal's structure and ground state.", "Rough estimates, from structures that learned potentials relaxed, put some other structures of this formula higher, and DFT didn't calculate them.", "Nearly all the compounds of Am from which the hull is built are copies of like elements' compounds, so a missing competing phase is likelier than usual.", "A partly filled 5f shell has several states in r²SCAN, and a calculation can end in one that is up to 0.1 eV per atom above the lowest, with another gap and another ranking of the magnetic orders. In our tests, r²SCAN's volumes for metals with moments on americium ran from 4 to 15% too large. In our tests against measurement, r²SCAN bound trivalent americium too weakly, by about 0.8 eV for each Am atom, and tetravalent by 0.4. So it can make americium divalent where it really isn't.", "The ground state's moments on americium are the spins alone, without the orbital moments that spin–orbit coupling brings. In trivalent americium, the usual kind, the orbital moment cancels the spin, so americium may really have no moment.", "DFT can miss strong correlation in the 5f bands of americium, so the real states at the Fermi level may be quite different.", "r²SCAN can give a metal moments that are too large, or that the real one lacks, and can choose the wrong order."], "caution": "The crystal's structure or ground state is in some doubt; see the notes after the results.", "values": {"sites": {"Am1": {"Vzz_1e21_V_per_m2": null}, "Am2": {"Vzz_1e21_V_per_m2": null}, "Si1": {"Vzz_1e21_V_per_m2": -1.82, "asymmetry": 0.18, "Vzz_axis": "along b"}, "Si2": {"Vzz_1e21_V_per_m2": -2.17, "asymmetry": 0.73, "Vzz_axis": "along b"}}}, "structure": {"cell": {"a": 3.92, "b": 4.325, "c": 18.033}, "sites": [["Am", "2a", 0, 0, 0], ["Am", "4j", 0.5, 0, 0.1871], ["Si", "4i", 0, 0, 0.4352], ["Si", "4j", 0.5, 0, 0.3617]], "relaxed_in": "r²SCAN", "starting_structure": "a guess, made by putting other elements into another crystal's structure, with its cell estimated from like compounds, by learned potentials and a fit to DFT's volumes"}, "ground_state": {"method": "r²SCAN", "program": "dft", "energy_above_hull_meV_per_atom": 0, "magnetic_order": "ferrimagnetic"}, "notes_on_the_results": {"notes": ["In 10²¹ V/m², Vzz comes out as −6.6 (asymmetry 0.20) at Am1 and −5.04 (asymmetry 0.66) at Am2. That isn't given as a value, since the f shell may be partly filled, and this calculation can't be relied on for which of its orbitals are filled.", "By Löwdin's projections, Si1's p orbital along the axis of Vzz holds 1.04 electrons, and the two across it 0.87 each on average; Si2's p orbital along the axis of Vzz holds 1.02 electrons, and the two across it 0.88 each on average. These counts move charge from anions to cations, so they compare only between sites with like neighbours, and to about 0.03 electron. In our tests an imbalance of under 0.2 electron followed the gradient poorly.", "The remaining notes are on the crystal's structure and ground state.", "Spin–orbit coupling takes the ground state's density of states at the Fermi level from 0.60 to 1.00 per eV per atom. So large a change may come from a sharp peak, and is then unreliable."]}, "run_times": {"this_property": ["r²SCAN single point with electric field gradients, 2 runs (7 atoms, spin-polarised): 75 s (1,296 k-points) and 2.6 min (3,087 k-points) on 16 vCPUs (Intel Xeon).", "r²SCAN single point (7 atoms, 640 k-points, spin-polarised): 23 s on 16 vCPUs (AMD EPYC).", "Together these used 67 vCPU-minutes."]}}